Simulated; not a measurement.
{"formula": "LaCo4Sn6", "space_group": "I-42m", "property": "relaxed structure and formation energy", "method": {"name": "r²SCAN", "program": "dft", "known_error": "On magnetic metals in our tests, it missed measured formation enthalpies by 0.08 eV per atom and volumes by 2% on average. Its competing phases and elements may have used any of our builds. Put on one zero, their energies agreed within 0.13 meV per atom in nine of ten, but about one magnetic run in fifty ended in another state."}, "notes": ["A learned potential took the relaxation's first steps, and DFT finished it. No distortion of lower symmetry was looked for, except any that an order of spins or orbitals brings, so the crystal may be unstable against one.", "The values with spin–orbit coupling rest on a further run, with no atom moved and the spins started along c. All the others leave it out.", "The hull is built from a list of measured and predicted phases of these elements, in the same method. Most of those were relaxed by a learned potential and then loosely by DFT, which in a few left the potential's cell as it was.", "In our tests the cohesive energies of 22 transition metals missed by 0.4 eV per atom on average, and a compound carries its elements' errors in proportion.", "The states at the Fermi level are averaged over about 0.1 eV.", "A label such as Sn1 counts that element's sites, in the structure's order.", "The formation energy is relative to double hcp La, ferromagnetic fcc Co (lower in r²SCAN than its usual form) and grey Sn.", "Our list of phases has no other structure of this formula, so none was compared.", "r²SCAN puts the magnetic metals Cr, Fe and Co too low in energy beside many of their compounds, so one that has been made can seem unstable, most of all where that element is among its competing phases. In our tests, the formation energies of CoSb, Co₂P, Zr₂Co, HfCo₂, FeGe, FeSi and Cr₃Si lay about 0.1 to 0.2 eV per atom above measured ones, but those of Pt's alloys with Cr or Fe (CrPt₃, FePt, FePt₃ and Fe₃Pt) lay about as far below. r²SCAN puts grey tin, the reference for Sn, about 0.1 eV per atom too far below white tin, the metal (against the real difference in Mehl et al., arXiv:2010.07168). So a metal's formation energy can be about 0.1 eV too high for each Sn atom, as our fit to measured intermetallics also finds, with a wide scatter. That changes its energy above the hull only where elemental Sn is a competing phase.", "r²SCAN can give a metal moments that are too large, or that the real one lacks, and can choose the wrong order."], "values": {"formation_energy_eV_per_atom": -0.141, "energy_above_hull_meV_per_atom": 63, "cohesive_energy_eV_per_atom": 4.0, "band_gap_eV": 0.0, "states_at_fermi_level_per_eV_per_atom": 0.47, "unenhanced_sommerfeld_coefficient_mJ_per_K2_per_mol_of_atoms": 1.12, "density_g_per_cm3": 8.49, "volume_Å3_per_atom": 19.33, "magnetic_order": "ferromagnetic", "kind_of_order_is_decided_in_this_method": true, "net_moment_μB_per_formula_unit": 2.14, "formation_energy_with_spin_orbit_eV_per_atom": -0.141, "band_gap_with_spin_orbit_eV": 0.0, "states_at_fermi_level_with_spin_orbit_per_eV_per_atom": 0.47, "dimensions_of_bonding": 3, "is_polar": false, "nearest_neighbours_Å": {"Co–Sn": 2.51, "La–Co": 3.26}, "neighbours": {"La": "4 Co at 3.26 Å and 12 Sn (4 at 3.29, 4 at 3.37 and 4 at 3.57 Å)", "Co": "6 Sn at 2.51 to 2.64 Å, 2 Co at 2.69 Å and 1 La at 3.26 Å [1 more Co at 3.17 Å]", "Sn1": "4 Co at 2.62 Å, 4 Sn at 3.11 Å and 2 La at 3.37 Å", "Sn2": "4 Co (1 at 2.51, 2 at 2.61 and 1 at 2.64 Å), 3 Sn (2 at 3.11 and 1 at 3.46 Å) and 2 La at 3.29 and 3.57 Å"}, "lowest_mixture_of_other_formulas": [{"formula": "Co", "share_of_atoms": 0.364}, {"formula": "La2Sn5", "space_group": "Cmmm", "share_of_atoms": 0.318, "formation_energy_eV_per_atom": -0.641, "structure_is_from": "the Materials Project"}, {"formula": "Sn", "share_of_atoms": 0.318}], "energy_above_that_mixture_meV_per_atom": 63}, "structure": {"cell": {"a": 6.735, "c": 9.373}, "sites": [["La", "2a", 0, 0, 0], ["Co", "8i", 0.1665, 0.1665, 0.4205], ["Sn", "4c", 0, 0.5, 0], ["Sn", "8i", 0.1817, 0.1817, 0.7019]], "relaxed_in": "r²SCAN", "before_relaxation": {"source": "a calculated one from the Alexandria database", "space_group": "I-42m", "cell": {"a": 6.798, "c": 9.389}, "sites": [["La", "2a", 0, 0, 0], ["Co", "8i", 0.1714, 0.1714, 0.4219], ["Sn", "4c", 0, 0.5, 0], ["Sn", "8i", 0.1782, 0.1782, 0.7019]]}}, "notes_on_the_results": {"notes": ["The relaxed crystal is itself among the listed phases, one from Alexandria."]}, "run_times": {"relaxation_and_ground_state": ["The learned potential PET-OMat, first guess at the structure, which DFT may not use (11 atoms): 8 s on 4 vCPUs (Intel Xeon).", "r²SCAN single point, 4 runs (11 atoms): from 15 s (144 k-points, light settings) to 28 s (192 k-points, spin-polarised, light settings) on 4 vCPUs, summing to 90 s.", "r²SCAN single point, 11 runs (spin-polarised): from 18 s (22 atoms, 72 k-points, light settings) to 3.5 min (44 atoms, 128 k-points) on 16 vCPUs (AMD EPYC), summing to 8.3 min.", "r²SCAN relaxation, 3 runs (spin-polarised): from 35 s (11 atoms, 192 k-points, 6 steps) to 2.4 min (44 atoms, 50 k-points, 5 steps) on 16 vCPUs (AMD EPYC), summing to 3.8 min.", "r²SCAN single point (11 atoms, 144 k-points, spin-polarised, light settings): 2.1 min on 16 vCPUs (AMD EPYC).", "r²SCAN single point (11 atoms, 144 k-points, spin-polarised, light settings): 6.4 min on 4 vCPUs (AMD EPYC).", "r²SCAN single point with band energies, 2 runs (11 atoms, 8×8×8 k-mesh, spin-polarised): 26 s (bands at 22 k-points) and 40 s (bands at 106 k-points) on 16 vCPUs (AMD EPYC).", "r²SCAN single point with density of states (11 atoms, 5×5×5 k-mesh, 10×10×10 k-mesh for the density of states, spin-polarised): 19 s on 16 vCPUs (AMD EPYC).", "r²SCAN+SOC single point with density of states (11 atoms, 5×5×5 k-mesh, 10×10×10 k-mesh for the density of states): 67 s on 16 vCPUs (AMD EPYC).", "Together these used 5.0 vCPU-hours."]}}